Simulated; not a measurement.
{"formula": "NiSnTeO6", "space_group": "P-31c", "property": "magnetic ordering temperature, exchange couplings and magnons", "method": {"name": "r²SCAN+U (U = 2.4 eV on Ni) fit to collinear orders' energies, with a classical Monte Carlo", "program": "The DFT code and UppASD 6.0.2", "known_error": "On oxides and fluorides with a U it was mostly too low, and came within a quarter of the measured ordering temperature for 7 of 9 in our first test but only 1 of 11 in a second, where it gave 0.1 to 2 times the measured one, and it was far too high for a ferromagnetic iodide."}, "notes": ["These values belong to the calculated collinear order, which may well not be the real one, and another order would have others.", "The couplings are from the energies of collinear orders, with the relaxed crystal held. 11 runs were made, in cells of up to 36 atoms. The k-meshes have 24 to 48 points.", "The model leaves out anisotropy, which can hold a collinear order against a small gain.", "The Curie–Weiss temperature is much rougher than an ordering temperature, and can have the wrong sign where couplings compete.", "A coupling's neighbours are the number of such pairs that an atom of its first site has, on average.", "With the same couplings, quantum spins S would have mean-field and Curie–Weiss temperatures (S + 1)/S times as large as these classical ones.", "With a U the couplings and magnons may still be too strong. Classical spins order too low, which can hide that in the temperature.", "The values leave out spin–orbit coupling.", "The remaining notes are on the crystal's structure and ground state.", "In our tests on oxides of divalent Mn or Ni, the gap in r²SCAN with a U was mostly too narrow, by up to 1.8 eV.", "r²SCAN+U can choose the wrong magnetic order, or give one to a crystal that really has none."], "caution": "Some of these results are doubtful; see the notes after them.", "values": {"neel_temperature_K": null, "mean_field_temperature_K": null, "curie_weiss_temperature_K": -3.6, "model_keeps_the_order": false, "magnon_bandwidth_meV": null, "mean_spins_with_what_they_induce_μB": {"Ni": 2.0}, "chief_couplings": [{"pair": "Ni–Ni", "distance_Å": 5.07, "neighbours": 6, "spins": "parallel", "J_meV": -0.05}, {"pair": "Ni–Ni", "distance_Å": 5.32, "neighbours": 6, "spins": "opposed", "J_meV": -0.12}, {"pair": "Ni–Ni", "distance_Å": 7.35, "neighbours": 6, "spins": "opposed", "J_meV": 0.02}]}, "structure": {"cell": {"a": 5.073, "c": 8.894}, "sites": [["Ni", "2c", "1/3", "2/3", 0.25], ["Sn", "2b", 0, 0, 0], ["Te", "2d", "2/3", "1/3", 0.25], ["O", "12i", 0.0173, 0.3512, 0.6296]], "relaxed_in": "r²SCAN+U (U = 2.4 eV on Ni)", "starting_structure": "a calculated one from the Alexandria database"}, "ground_state": {"method": "r²SCAN+U", "program": "dft", "energy_above_hull_meV_per_atom": 40, "magnetic_order": "antiferromagnetic"}, "notes_on_the_results": {"notes": ["They are fitted to E = −Σ J e·e over pairs of unit vectors, so a positive J favours parallel spins. There are 4 couplings, out to 8.9 Å, which take in those of longer bonds. Of the couplings, 1 is too small to tell from none, and taken as none. The fit has no separate term for one bond within that reach. The fit misses the energies by 0.02 meV per spin, where those energies span 0.71 meV per spin. So large a misfit could hide weak couplings that matter, so the results are rough. One of the orders lies 0.09 meV per spin below the calculated order.", "All of one atom's couplings add up to: Ni +0.28 meV. In such a sum each counts as positive where it favours this order. In the model, parallel spins lie 0.61 meV per spin above this order, with the structure held.", "Cooled in UppASD, the model ends in a spiral or canted state, 0.08 meV per spin below this order. That gain is 36.1% of the cooled state's energy. In that state the Ni–Ni pairs at 5.07 Å that are parallel in this order have a mean cosine of −0.21, and the Ni–Ni pairs at 5.32 Å that are opposed in this order have a mean cosine of −0.44.", "In a classical Monte Carlo (UppASD) the cooled state orders at 0.67 K, against 1.7 K in mean field. Since that state isn't the collinear order that was calculated, neither of its temperatures is given as a value.", "The remaining notes are on the crystal's structure and ground state.", "The crystal lies 40 meV per atom above another structure of this formula, one built by analogy with a form of NiPtTeO₆, in space group P4_2nm."]}, "run_times": {"this_property": ["r²SCAN+U single point, 2 runs (18 atoms, 48 k-points, spin-polarised): 12 to 21 s each on 4 vCPUs (AMD EPYC).", "r²SCAN+U single point, 9 runs (36 atoms, spin-polarised): from 11 s to 25 s (both of those: 24 k-points) on 16 vCPUs (AMD EPYC), summing to 2.2 min.", "UppASD, classical Heisenberg Monte Carlo temperature scan with the model's ground state (2 spins and 18 couplings per cell, supercells of some thousands of spins): 21 s on 16 vCPUs (AMD EPYC).", "Together these used 42 vCPU-minutes."]}}